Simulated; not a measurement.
{"formula": "Cs3NaTh2Se6", "space_group": "C2/m", "property": "relaxed structure and formation energy", "method": {"name": "r²SCAN+rVV10", "program": "our DFT code"}, "notes": ["A learned potential took the relaxation's first steps, and DFT finished it. No distortion of lower symmetry was looked for, except any that an order of spins or orbitals brings, so the crystal may be unstable against one.", "The values with spin–orbit coupling rest on a further run, with no atom moved. All the others leave it out. In our tests on ThN and ThTe, the coupling raised the formation energy by 0.01 eV per atom in our DFT code, but by 0.06 and 0.03 in VASP.", "The hull is built from a list of measured and predicted phases of these elements, in the same method. Most of those were relaxed by a learned potential and then loosely by DFT, which in a few left the potential's cell as it was.", "In our tests the cohesive energies of Th to Cm missed by up to 1 eV per atom.", "A label such as Cs1 counts that element's sites, in the structure's order.", "The formation energy is relative to bcc Cs, bcc Na, fcc Th and trigonal Se.", "Our list of phases has no other structure of this formula, so none was compared.", "Thorium has no stable isotope, so this crystal is radioactive.", "The gap in r²SCAN+rVV10 is typically 20 to 30% too narrow, by our tests."], "structure": {"cell": {"a": 7.583, "b": 13.135, "c": 8.669, "beta": 106.68}, "sites": [["Cs", "2a", 0, 0, 0], ["Cs", "4g", 0, 0.3442, 0], ["Na", "2d", 0, 0.5, 0.5], ["Th", "4h", 0, 0.1674, 0.5], ["Se", "4i", 0.2103, 0, 0.6875], ["Se", "8j", 0.2423, 0.3221, 0.6945]], "relaxed_in": "r²SCAN+rVV10", "before_relaxation": {"source": "a calculated one from the Alexandria database", "space_group": "C2/m", "cell": {"a": 7.702, "b": 13.342, "c": 8.743, "beta": 106.88}, "sites": [["Cs", "2a", 0, 0, 0], ["Cs", "4g", 0, 0.3431, 0], ["Na", "2d", 0, 0.5, 0.5], ["Th", "4h", 0, 0.1675, 0.5], ["Se", "4i", 0.2055, 0, 0.6863], ["Se", "8j", 0.2438, 0.3201, 0.6922]]}}, "values": {"formation_energy_eV_per_atom": -1.829, "energy_above_hull_meV_per_atom": 0, "cohesive_energy_eV_per_atom": 4.53, "band_gap_eV": 2.8, "gap_is_direct": false, "least_direct_gap_eV": 2.84, "density_g_per_cm3": 5.46, "volume_Å3_per_atom": 34.46, "magnetic_order": "none", "formation_energy_with_spin_orbit_eV_per_atom": -1.829, "band_gap_with_spin_orbit_eV": 2.72, "least_direct_gap_with_spin_orbit_eV": 2.8, "dimensions_of_bonding": 3, "is_polar": false, "nearest_neighbours_Å": {"Th–Se": 2.92, "Na–Se": 3.08, "Cs–Se": 3.52}, "neighbours": {"Cs1": "6 Se (2 at 3.52 and 4 at 3.65 Å)", "Cs2": "6 Se (2 at 3.55, 2 at 3.60 and 2 at 3.64 Å)", "Na": "6 Se (2 at 3.08 and 4 at 3.15 Å) [NaSe₆ octahedron, angles 84 to 96°]", "Th": "6 Se (2 at 2.92 and 4 at 2.93 Å) [ThSe₆ octahedron, angles 82 to 94°]", "Se1": "2 Th at 2.92 Å, 1 Na at 3.08 Å and 3 Cs (1 at 3.52 and 2 at 3.60 Å)", "Se2": "2 Th at 2.93 Å, 1 Na at 3.15 Å and 3 Cs (1 at 3.55, 1 at 3.64 and 1 at 3.65 Å)"}, "lowest_mixture_of_other_formulas": [{"formula": "Cs2ThSe3", "space_group": "C2/m", "share_of_atoms": 0.75, "formation_energy_eV_per_atom": -1.822, "structure_is_from": "Alexandria"}, {"formula": "Na2ThSe3", "space_group": "C2/m", "share_of_atoms": 0.25, "formation_energy_eV_per_atom": -1.76, "structure_is_from": "Alexandria"}], "energy_above_that_mixture_meV_per_atom": -22}, "notes_on_the_results": {"notes": ["Through its 6 Se, Na shares edges with 6 Th. Through its 6 Se, Th shares edges with 3 Na and 3 Th. That count leaves out Cs.", "The relaxed crystal is itself among the listed phases, one from Alexandria.", "No moments survive from a start with parallel spins.", "The band gap is indirect, from the zone-boundary point k = (0.5, 0.5, 0) to the zone-boundary point k = (0.5, 0.5, −0.5). The least direct gap lies at the zone-boundary point k = (0, 1, 0). Here k is in the reciprocal axes of the conventional cell."], "on_the_method": {"known_error": "On compounds with a large volume per atom in our tests, it missed measured formation enthalpies by 0.06 eV per atom and volumes by 1.7% on average. Its competing phases and elements may have used any of our builds. Put on one zero, their energies agreed within 0.13 meV per atom in nine of ten, but about one magnetic run in fifty ended in another state."}}, "run_times": {"relaxation_and_ground_state": ["The learned potential PET-MAD, first guess at the structure, which DFT may not use (12 atoms): 8 s on 4 vCPUs (AMD EPYC).", "Our DFT code, r²SCAN+rVV10 single point, 2 runs (12 atoms): 17 s (18 k-points) and 31 s (3×3×3 k-mesh, spin-polarised) on 4 vCPUs (Intel Xeon).", "Our DFT code, r²SCAN+rVV10 single point (12 atoms, 100 k-points): 12 s on 16 vCPUs (Intel Xeon).", "Our DFT code, r²SCAN+rVV10 relaxation (12 atoms, 3×3×3 k-mesh, 6 steps): 8 s on 16 vCPUs (Intel Xeon).", "Our DFT code, r²SCAN+rVV10 single point with band energies, 2 runs (12 atoms, 3×3×3 k-mesh): 11 s (bands at 39 k-points) and 16 s (bands at 78 k-points) on 16 vCPUs (Intel Xeon).", "Our DFT code, r²SCAN+rVV10 single point with band energies (12 atoms, 3×3×3 k-mesh, bands at 17 k-points): 52 s on 4 vCPUs (Intel Xeon).", "Our DFT code, r²SCAN+rVV10+SOC single point with band energies (12 atoms, 18 k-points, bands at 10 k-points): 14 s on 16 vCPUs (Intel Xeon).", "Together these used 23 vCPU-minutes."]}}